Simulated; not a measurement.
{"formula": "Cd4TeSeS2", "space_group": "I-42m", "property": "point defect", "of": {"defect": "In on Cd's site"}, "method": {"name": "r²SCAN+rVV10 supercell at one k-point, searched from several starting structures in PBEsol, corrected for its size, and set against HSE06's band edges", "program": "VASP 6.6.1, with our DFT code for the band edges and the permittivity, and pydefect 0.10.1 for the correction", "known_error": "Twenty donors' levels were 0.15 eV from measured ones on average, but the seven deeper than 0.1 eV were 0.4 off and the worst 1.4; formation energies were 0.5 eV off for Schottky and Frenkel pairs, nearly all in halides, and a like calculation of neutral oxygen vacancies was 0.8 eV off."}, "notes": ["Charges from +1 to −1 were calculated, in a supercell of 48 atoms whose images lie 11.4 Å apart. There, at one mean-value k-point, away from Γ, VASP relaxed eleven defect structures with PBEsol, and then, with r²SCAN+rVV10, the best at each charge that the defect held. A relaxation stops, often at its first step in the second functional, once it is predicted to gain under 4 meV more in the first or 8 meV in the second, and that gain is counted. One that runs out of steps may have up to 50 meV left. The size correction (after Kumagai and Oba) uses a static permittivity of 9.8.", "Only the nearest neighbours are listed, so longer bonds may be left out.", "The remaining notes are on the crystal's structure and ground state.", "Without spin–orbit coupling, a narrow gap in r²SCAN+rVV10 of a compound of Sb, Te, Hg or Tl can be too wide as well as too narrow.", "With spin–orbit coupling a gap in r²SCAN+rVV10 is usually too narrow, so it needn't be nearer the real one than the gap without."], "values": {"host_band_gap_eV": 1.59, "stable_charges": [1, 0], "transition_levels": [{"charges": "+1/0", "above_valence_band_eV": 1.57, "below_conduction_band_eV": 0.02, "kind": "shallow donor"}], "formation_energy_with_fermi_level_at_valence_band_top_eV": {"+1": -1.17, "0": 0.41, "-1": 2.66}, "formation_energy_with_fermi_level_in_mid_gap_eV": -0.37, "growth_for_these_energies": {"favours_the_defect": "most", "chemical_potentials_from_elements_at_0_K_eV": {"In": 0.0, "Cd": -0.14}, "in_equilibrium_with": ["the phases into which the crystal would decompose, in its place", "solid CdSe from the Materials Project", "solid InSe from the Materials Project"]}}, "structure": {"cell": {"a": 6.09, "c": 12.104}, "sites": [["Cd", "8i", 0.2392, 0.2392, 0.3644], ["Te", "2a", 0, 0, 0], ["Se", "2b", 0, 0, 0.5], ["S", "4d", 0, 0.5, 0.25]], "relaxed_in": "r²SCAN+rVV10", "starting_structure": "a calculated one from the Alexandria database"}, "ground_state": {"method": "r²SCAN+rVV10", "program": "our DFT code", "energy_above_hull_meV_per_atom": 24, "magnetic_order": "none"}, "notes_on_the_results": {"notes": ["Aligned by the mean electrostatic potential, HSE06's valence-band top lies 0.28 eV below r²SCAN+rVV10's, and its conduction-band bottom 0.24 eV above r²SCAN+rVV10's, whose gap is 1.07 eV with the supercell's settings. These values leave out spin–orbit coupling, which narrows the ground state's gap by 0.14 eV. Unless it is said below, a deep level stays put while those edges move, so its depth changes by that edge's shift.", "The level (+1/0) is shallow: no deeper state of its electron was found by a search that began in PBEsol, and a hydrogen-like model with a calculated band mass of 0.13 free-electron masses binds it by roughly 0.018 eV. No negative state was found to be stable in the gap (though the crossing (+1/−1) lies only 0.32 eV inside the conduction band).", "At a charge of +1, it has 2 S at 2.51 Å, 1 Se at 2.58 Å and 1 Te at 2.73 Å, where Cd had 2 S at 2.56 Å, 1 Se at 2.63 Å and 1 Te at 2.78 Å.", "At a charge of −1 it or the atoms near it can rearrange, but the best such structure that was found misses being stable by 0.66 eV where it comes nearest: it has 2 S at 2.77 Å, 1 Se at 2.85 Å, 1 Te at 3.15 Å and 1 Cd at 3.20 Å, where Cd had 2 S at 2.56 Å, 1 Se at 2.63 Å and 1 Te at 2.78 Å, and lies 0.9 Å off the site.", "These energies put the crystal 24 meV per atom above its competing phases of other formulas, which is within the functional's error, so it is taken as level with them, which narrows the chemical potentials' range or fixes them.", "With the Fermi level less than 1.17 eV above the valence-band top its energy is below zero, so it would form until it had pushed the Fermi level back."]}, "run_times": {"this_property": ["Our DFT code, r²SCAN single point, 2 runs (8 atoms): 6 s (75 k-points) and 24 s (200 k-points) on 4 vCPUs.", "Our DFT code, r²SCAN single point with band energies, 3 runs (8 atoms, 75 k-points): from 10 s (bands at 4 k-points) to 15 s (bands at 3 k-points) on 4 vCPUs (Intel Xeon), summing to 36 s.", "Our DFT code, HSE06 single point (8 atoms, 75 k-points): 44 s on 16 vCPUs (AMD EPYC).", "Our DFT code, r²SCAN DFPT Γ-point phonons, permittivity and Born charges with their ground state (8 atoms, 5×5×5 k-mesh, 8×8×8 k-mesh for the density and further k-points of its own for the field's response): 2.3 min on 16 vCPUs (AMD EPYC).", "pydefect, finite-size charge corrections, 13 runs: 2 to 3 s each on 4 vCPUs (AMD EPYC), summing to 37 s.", "Its runs, timed or not, include those on the perfect crystal, and any on an element, but not those behind its hull of competing phases."]}}